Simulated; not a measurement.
{"formula": "TiRe", "space_group": "Pm-3m", "property": "dilute substitutional solute", "of": {"solute": "Sn"}, "method": {"name": "r²SCAN supercell, relaxed in a fixed cell and corrected for its strain", "program": "dft", "known_error": "In pure non-magnetic metals, plain r²SCAN missed 22 measured heats of solution by 0.13 eV on average and up to 0.5, 32 changes of volume by 0.6 Å³ and up to 3.8, with transition metals' the worst, and 18 bindings with a vacancy by 0.07 eV and up to 0.2, and all three heats at saturation were 0.3 to 0.7 eV too high; no compound was checked."}, "notes": ["One atom of Sn took the place of one of Re or Ti in a supercell of 54 atoms that repeats every 9.3 Å, and the atoms were relaxed in the fixed cell. Each of two unlike sites was calculated.", "The values leave out spin–orbit coupling.", "The remaining notes are on the crystal's structure and ground state.", "A real form can lie above another if it is made at high pressure or temperature. DFT can also misrank two forms, as r²SCAN puts rutile above anatase, and hcp Co above bcc."], "structure": {"cell": {"a": 3.104}, "sites": [["Ti", "1a", 0, 0, 0], ["Re", "1b", 0.5, 0.5, 0.5]], "relaxed_in": "r²SCAN", "starting_structure": "a measured one from the Crystallography Open Database"}, "values": {"replaces": "Re", "heat_of_solution_from_its_element_eV": -0.66, "chemical_potential_of_the_replaced_atom_for_that_heat_from_its_element_eV": -0.52, "heat_of_solution_at_saturation_eV": -0.14, "change_of_volume_Å3_per_solute_atom": 7.0, "strongest_binding_with_a_neighbouring_vacancy_that_is_not_rare_at_that_chemical_potential_eV": 0.31, "that_vacancy_is_of": "Re"}, "ground_state": {"method": "r²SCAN", "program": "dft", "energy_above_hull_meV_per_atom": 49, "magnetic_order": "none"}, "notes_on_the_results": {"notes": ["Its heat of solution on Re is −0.66 eV, counted from grey Sn (space group Fd-3m), so dissolving it gives off heat. That is for the growth of the host that favours the solute most, with a chemical potential, counted from the element at 0 K, of −0.52 eV for Re, in equilibrium with solid Ti₃Re₄ (structure by analogy) and solid Ti₅Re₄ (structure by analogy). The heat would be 1.61 eV on Ti, in the growth that favours each. At saturation the heat on Re is −0.14 eV, with chemical potentials, counted from the elements at 0 K, of −0.52 eV for Sn and −0.52 eV for Re, in equilibrium with solid Ti₃Re₄ (structure by analogy), solid Ti₅Re₄ (structure by analogy) and solid Ti₃Re₂Sn from Alexandria. That heat depends on how stable solid Ti₃Re₄, solid Ti₅Re₄ and solid Ti₃Re₂Sn really are, for which only a predicted structure was used. With little or no cost even then, it may dissolve far beyond the dilute limit, or form a compound that isn't listed. r²SCAN puts grey tin about 0.1 eV too low beside the metal, which raises a heat that is counted from it.", "With the Sn on Re, relaxing moves the nearest atoms: 8 Ti by 0.09 Å outwards; 6 Re by under 0.01 Å. The Sn stays on the site, and as nearest neighbours has 8 Ti at 2.78 Å and 6 Re at 3.10 Å. By the cell's stress and the host's bulk modulus, each atom of Sn would swell the crystal by 7.0 Å³, or 47% of a mean atom's volume. For the fixed cell's strain, 0.03 eV has been taken off its energy there. This state has no moments, and no run started with one on the solute.", "On Ti the Sn would change the volume by +5.3 Å³, and has 8 Re at 2.74 Å and 6 Ti at 3.10 Å.", "Its binding energy with a vacancy of Re at 3.10 Å is 0.31 eV, so they attract. There the Sn, which is on Re, moves 0.02 Å away from the empty site. With other neighbours it is 0.65 eV for Ti at 2.69 Å. Each is counted from the solute and the vacancy in cells of their own, with every cell corrected for its strain. A lone vacancy takes 2.20 eV on Re and 4.82 eV on Ti, in the growth for which the heat of solution is given. A kind that takes over 0.3 eV more than the cheapest is rare, and its binding doesn't count.", "No site between the atoms was calculated. Each cell was relaxed again after the Sn, or a lone vacancy's neighbour, had been pushed 0.3 Å off its place, so that no symmetry could hold it. That gained no more than 0.02 eV. A lower form may still have been missed. Zero-point motion and the entropy of vibrations are left out.", "The remaining notes are on the crystal's structure and ground state.", "The crystal lies 49 meV per atom above another structure of this formula, one built by analogy with a form of TiMo, in space group Imma."]}, "run_times": {"this_property": ["Choice of a supercell: 2 s on 16 vCPUs (AMD EPYC).", "r²SCAN single point, 4 runs: from 4 s (2 atoms, 6,912 k-points) to 50 s (53 atoms, 3×3×3 k-mesh, spin-polarised) on 4 vCPUs, summing to 66 s.", "r²SCAN single point, 11 runs: from 21 s (53 atoms, 3×3×3 k-mesh, spin-polarised) to 2.8 min (53 atoms, 256 k-points) on 16 vCPUs (Intel Xeon), summing to 12 min.", "r²SCAN relaxation in a fixed cell, 17 runs (3×3×3 k-mesh): from 14 s (54 atoms, 3 steps) to 2.6 min (53 atoms, 5 steps) on 16 vCPUs (Intel Xeon), summing to 19 min.", "r²SCAN relaxation in a fixed cell (53 atoms, 3×3×3 k-mesh, 4 steps): 38 s on 4 vCPUs (Intel Xeon 6975P-C).", "Together these used 8.5 vCPU-hours.", "Its runs, timed or not, include those on the perfect crystal, but not any shared ones behind its elements' energies and its competing phases."]}}